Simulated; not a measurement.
{"formula": "Mn2PdO6", "space_group": "C2/m", "property": "infrared spectrum", "method": {"name": "r²SCAN+U+rVV10 (U = 1.7 eV on Mn), from the harmonic vibrations at Γ and the Born charges, with those charges from Berry phases, and with the electronic permittivity in HSE06", "program": "dft", "known_error": "In our tests of r²SCAN on 200 measured infrared and Raman lines of 41 crystals, half of the frequencies were within 1.6% and nine in ten within 7%, soft ones worst, but no intensity was compared with a measurement; none of those tests was on a magnet."}, "notes": ["In our tests HSE06's electronic permittivity was 5% below the measured one in MnO, and 7 to 25% below PBEsol+U's in four oxides.", "By symmetry, the optical modes are 8Ag + 4Bg, seen in Raman spectra alone; and 4Au + 8Bu, seen in infrared spectra alone.", "Only a few kinds of bond are examined in naming a mode's motion, so it may also stretch others.", "The lines are at their harmonic, transverse frequencies. Stability away from Γ wasn't calculated. Intensities are areas, averaged over directions and for a mole of the formula as it's written. A relative one has the largest as 100, and is null where symmetry forbids the line. Brackets give the direction of the field that is absorbed. Only the main shares of the kinetic energy are given.", "The remaining notes are on the crystal's structure and ground state.", "In our tests on oxides, the gap in r²SCAN with a U missed measured ones by 0.5 eV on average, and was about as often too wide as too narrow.", "r²SCAN+U+rVV10 can choose the wrong magnetic order, or give one to a crystal that really has none."], "values": {"infrared_active_lines": 12, "strongest_line_cm-1": 491, "its_intensity_km_per_mol": 4177, "total_intensity_km_per_mol": 8398, "highest_polar_longitudinal_frequency_cm-1": 700, "lines": [{"frequency_cm-1": 139, "symmetry": "Bu (⊥ b)", "relative_intensity": 0, "raman_active": false, "kinetic_energy": "Pd 44%, Mn 29%, O 27%"}, {"frequency_cm-1": 146, "symmetry": "Ag", "relative_intensity": null, "raman_active": true, "kinetic_energy": "Mn 65%, O 35%"}, {"frequency_cm-1": 199, "symmetry": "Au (∥ b)", "relative_intensity": 0, "raman_active": false, "kinetic_energy": "Pd 45%, Mn 34%, O 20%"}, {"frequency_cm-1": 229, "symmetry": "Bg", "relative_intensity": null, "raman_active": true, "kinetic_energy": "Mn 79%, O 21%"}, {"frequency_cm-1": 297, "symmetry": "Bu (⊥ b)", "relative_intensity": 0, "raman_active": false, "kinetic_energy": "Pd 42%, Mn 30%, O 27%"}, {"frequency_cm-1": 349, "symmetry": "Ag", "relative_intensity": null, "raman_active": true, "kinetic_energy": "Mn 58%, O 42%"}, {"frequency_cm-1": 437, "symmetry": "Bg", "relative_intensity": null, "raman_active": true, "kinetic_energy": "O 79%, Mn 21%", "motion": "stretches Mn–O"}, {"frequency_cm-1": 449, "symmetry": "Au (∥ b)", "relative_intensity": 68, "raman_active": false, "kinetic_energy": "O 70%, Mn 30%", "motion": "stretches Mn–O"}, {"frequency_cm-1": 488, "symmetry": "Ag", "relative_intensity": null, "raman_active": true, "kinetic_energy": "O 69%, Mn 31%", "motion": "stretches Mn–O"}, {"frequency_cm-1": 491, "symmetry": "Au (∥ b)", "relative_intensity": 0, "raman_active": false, "kinetic_energy": "O 99%", "motion": "stretches Mn–O"}, {"frequency_cm-1": 491, "symmetry": "Bu (⊥ b)", "relative_intensity": 100, "raman_active": false, "kinetic_energy": "O 68%, Mn 26%", "motion": "stretches Mn–O"}, {"frequency_cm-1": 504, "symmetry": "Bu (⊥ b)", "relative_intensity": 2, "raman_active": false, "kinetic_energy": "O 80%", "motion": "stretches Pd–O and Mn–O"}, {"frequency_cm-1": 511, "symmetry": "Bg", "relative_intensity": null, "raman_active": true, "kinetic_energy": "O 100%", "motion": "stretches Mn–O"}, {"frequency_cm-1": 531, "symmetry": "Bu (⊥ b)", "relative_intensity": 0, "raman_active": false, "kinetic_energy": "O 92%"}, {"frequency_cm-1": 535, "symmetry": "Ag", "relative_intensity": null, "raman_active": true, "kinetic_energy": "O 94%", "motion": "stretches Mn–O"}, {"frequency_cm-1": 541, "symmetry": "Ag", "relative_intensity": null, "raman_active": true, "kinetic_energy": "O 95%", "motion": "stretches Pd–O"}, {"frequency_cm-1": 547, "symmetry": "Bg", "relative_intensity": null, "raman_active": true, "kinetic_energy": "O 100%", "motion": "stretches Pd–O"}, {"frequency_cm-1": 557, "symmetry": "Au (∥ b)", "relative_intensity": 24, "raman_active": false, "kinetic_energy": "O 80%, Pd 20%", "motion": "stretches Pd–O"}, {"frequency_cm-1": 557, "symmetry": "Ag", "relative_intensity": null, "raman_active": true, "kinetic_energy": "O 100%"}, {"frequency_cm-1": 579, "symmetry": "Bu (⊥ b)", "relative_intensity": 0, "raman_active": false, "kinetic_energy": "O 88%"}, {"frequency_cm-1": 589, "symmetry": "Ag", "relative_intensity": null, "raman_active": true, "kinetic_energy": "O 97%", "motion": "stretches Mn–O"}, {"frequency_cm-1": 605, "symmetry": "Bu (⊥ b)", "relative_intensity": 4, "raman_active": false, "kinetic_energy": "O 72%, Mn 18%"}, {"frequency_cm-1": 624, "symmetry": "Ag", "relative_intensity": null, "raman_active": true, "kinetic_energy": "O 69%, Mn 31%", "motion": "stretches Mn–O"}, {"frequency_cm-1": 636, "symmetry": "Bu (⊥ b)", "relative_intensity": 0, "raman_active": false, "kinetic_energy": "O 84%"}]}, "structure": {"cell": {"a": 12.155, "b": 2.918, "c": 5.533, "beta": 98.15}, "sites": [["Mn", "4i", 0.331, 0, 0.6625], ["Pd", "2a", 0, 0, 0], ["O", "4i", 0.1646, 0, 0.1114], ["O", "4i", 0.1748, 0, 0.5642], ["O", "4i", 0.4887, 0, 0.7531]], "relaxed_in": "r²SCAN+U+rVV10 (U = 1.7 eV on Mn)", "starting_structure": "a calculated one from the Alexandria database"}, "ground_state": {"method": "r²SCAN+U+rVV10", "program": "dft", "energy_above_hull_meV_per_atom": 75, "magnetic_order": "antiferromagnetic"}, "notes_on_the_results": {"notes": ["The Born charges, as means over directions and each element's atoms, are 4.33 for Mn, 3.30 for Pd and −1.99 for O. A line's dipole needn't follow from the mean Born charges, since their principal values run from 1.26 to 6.01 for Mn, from 0.90 to 4.65 for Pd and from −3.08 to −0.49 for O."]}, "run_times": {"this_property": ["r²SCAN+U+rVV10 finite-difference Γ-point phonons with their ground state (18 atoms, 80 k-points, spin-polarised): 5.8 min on 16 vCPUs (Intel Xeon).", "r²SCAN+U+rVV10 single point with Berry-phase polarisation, 37 runs (18 atoms, 180 k-points, spin-polarised): 15 s to 1.7 min each on 16 vCPUs, summing to 20 min.", "HSE06 single point (18 atoms, 24 k-points, spin-polarised): 30 s on 16 vCPUs (AMD EPYC).", "HSE06 DFPT permittivity and Born charges with their ground state (18 atoms, 24 k-points, further k-points of its own for the field's response, spin-polarised): 8.2 min on 16 vCPUs (AMD EPYC).", "Together these used 9.2 vCPU-hours."]}}